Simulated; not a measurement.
{"fragment": "CHCHCHCCH", "formula": "C5H4", "face": "RuAl(100)", "about": "Part of a network of reactions for the thermal atomic layer deposition of RuAl on itself. The slab was cut from the crystal at rev-vdW-DF2's lattice (a = 2.993 Å), and is 8.8 Å thick, with its lowest 57% of atoms held and Al outermost. In rev-vdW-DF2 it had the lowest surface energy of 8 endings of 5 low-index faces that aren't polar, each in its smallest cell, at chemical potentials midway between those of the film's equilibria with its two neighbouring solids. In rev-vdW-DF2's tests of this slab with Cl, CO and an adatom, a finer k-mesh than the energies' moved an energy of adsorption by up to 0.02 eV (0.9%), a wider cell (where the site was the same) by 0.02 eV (0.9%), and more held layers by 0.02 eV (1.2%), where the percentages are of those energies' mean size.", "method": "Plane-wave PAW DFT. rev-vdW-DF2 made the structures and vibrations, from starts that learned potentials proposed, and r²SCAN+rVV10, optB88-vdW and RPBE are single points on those structures. optB88-vdW is close kin to rev-vdW-DF2, so their agreement shows little, and RPBE has no dispersion, so it binds large fragments too weakly. A star marks what is adsorbed. Each fragment is alone in its cell on a clean face, where a film that grows is crowded and rough. Energies are electronic, with no zero-point energy unless they say so. The slab is Al48Ru36, with its lowest 48 atoms held, in a cell of 1.07 nm² by 25 Å, with a dipole correction. Its k-mesh is 2×2 shifted for structures and 3×3 for energies, which are extrapolated from a Gaussian smearing of 0.2 eV. Each energy had a search for lower electronic states. rev-vdW-DF2's also tested for a magnet, and the other methods have spin only where it found one. Free molecules and solids were relaxed in rev-vdW-DF2 too, in cells and meshes of their own, and each method has one cutoff for them and the slab. Atoms count as bonded within 1.22 times the sum of their covalent radii plus 0.1 Å, and hollows of different stacking aren't told apart. Wavenumbers are with the slab held still, so by the reduced mass the stretch of a bond to one of its atoms is too low, by up to about half where that atom is much the lighter.", "search": "The learned potential PET-MAD relaxed 112 starts, which were made by docking it at random sites. It then tried 96 changes to the lowest. Another learned potential relaxed 144 more starts. DFT relaxed 2 of the proposed structures.", "known_errors": ["Against 9 binding energies of H, O and small molecules on Ru, Rh and Ir, derived from measurements, the mean absolute error was 0.33 eV (29% of the mean size) in rev-vdW-DF2, 0.49 (43%) in r²SCAN+rVV10, 0.33 (29%) in optB88-vdW and 0.29 (25%) in RPBE. In rev-vdW-DF2, all of them were too strong. RPBE's error is mostly that of NH₃ and two alkanes, which it binds too weakly or not at all. In rev-vdW-DF2, 7 differences between them of over 0.2 eV (0.61 on average) were 25% off, and 100% had the right sign. So rev-vdW-DF2 missed our pass mark (0.2 eV and 25%, with differences under 50% off and 85% right in sign). Trends between faces are barely tested. No measured case had a halogen, a precursor or a large ligand, or was on Mo or a compound.", "A random 75 early fragments were searched again, about three times as hard and from another seed. In rev-vdW-DF2 that found a state over 0.1 eV lower (3% of a mean formation energy) in 6 of them, by at most 0.8 eV. The larger ones among them had had about 50 to 65 starts on PET-MAD, where later ones have 112."], "first_starts_that_became_something_else_on_PET-MAD": {"cyclo[C(CH)CHCHCH]*": 4, "CHCHCCCH* + H*": 3, "cyclo[CCHCHCHCH]*": 2, "cyclo[CH(CCH)CHCH]*": 2, "others": 1}, "formation_energy_eV": {"reaction": "5 CH4(g) → CHCHCHCCH* + 8 H2(g)", "rev-vdW-DF2": 6.09, "r²SCAN+rVV10": 6.96, "optB88-vdW": 5.96, "RPBE": 7.53, "range": "1.57 eV, 24% of their mean size (1.00 eV without RPBE)", "signs": "agree"}, "in_rev-vdW-DF2": {"bonded": "C to 2 Al and 1 Ru; C to 2 Al (×2); C to 1 Al", "bonds_to_the_slab_Å": {"C1–Al(s)": [1.99, 2.41], "C1–Ru(s)": [2.46], "C3–Al(s)": [1.97, 2.38], "C4–Al(s)": [2.2], "C8–Al(s)": [2.06, 2.29]}, "own_bonds_Å": {"C1–H2": 1.14, "C1–C3": 1.43, "C3–C4": 1.45, "C4–H5": 1.1, "C4–C6": 1.44, "C6–H7": 1.1, "C6–C8": 1.41, "C8–H9": 1.11}, "bader_charge_e": -3.08, "bader_charges_e": {"C1": -0.88, "H2": -0.1, "C3": -0.7, "C4": -0.39, "H5": 0.0, "C6": -0.05, "H7": 0.01, "C8": -0.96, "H9": -0.01}, "work_function_eV": {"clean": 3.36, "with_it": 3.7}, "d_band_centre_of_the_bonded_atoms_when_clean_eV": -1.24, "largest_move_of_a_slab_atom_Å": 0.26, "wavenumbers_cm-1": "176 194 239 267 316 369 401 409 504 580 693 737 787 824 935 945 1073 1121 1185 1232 1280 1359 1420 2585 2906 2957 2983", "poses_and_their_eV_above_it_on_the_structures_mesh": [["C to 2 Al and 1 Ru; C to 2 Al (×2); C to 1 Al", 0.0], ["C to 2 Al and 1 Ru; C to 2 Al; C to 1 Al (×2)", 0.28]], "structure_Å": "C1 0.00 0.00 1.24; H2 0.00 0.96 1.85; C3 1.14 -0.84 1.42; C4 2.34 -0.42 2.12; H5 2.26 0.47 2.76; C6 3.48 -1.26 2.40; H7 4.10 -0.85 3.21; C8 3.97 -2.43 1.79; H9 4.83 -2.83 2.35; Ru(s) 0.56 -0.07 -1.16; Al(s) -1.58 -0.52 0.14; Al(s) 0.13 2.07 0.01; Al(s) 0.98 -2.27 0.08; Al(s) 2.72 0.34 0.09; Al(s) 3.47 -3.64 0.19; Al(s) 5.05 -1.39 0.07"}, "run_times": ["a search for a fragment's poses with the learned potential PET-MAD (93 atoms): 577 s on 16 vCPUs (AMD EPYC).", "relaxations with a learned potential, and not DFT (93 atoms): 22 s on one shared H100.", "rev-vdW-DF2 relaxation of a slab, 3 runs (84 to 93 atoms): 28 to 145 s each on 16 vCPUs (AMD EPYC).", "rev-vdW-DF2 single point on a slab, with a search for lower electronic states, 3 runs (84 to 93 atoms): 19 to 300 s each on 16 vCPUs (AMD EPYC).", "r²SCAN+rVV10 single point on a slab, with a search for lower electronic states, 2 runs (84 to 93 atoms): 89 to 182 s each on 16 vCPUs (AMD EPYC).", "optB88-vdW single point on a slab, with a search for lower electronic states, 2 runs (84 to 93 atoms): 42 to 61 s each on 16 vCPUs (AMD EPYC).", "RPBE single point on a slab, with a search for lower electronic states, 2 runs (84 to 93 atoms): 21 to 44 s each on 16 vCPUs (AMD EPYC).", "rev-vdW-DF2 force constants of an adsorbate by finite differences in the DFT code, 2 runs (93 atoms): 342 to 580 s each on 16 vCPUs (AMD EPYC)."]}